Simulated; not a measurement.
{"material": "Pt(111) on K-ended KMgF₃(001) (cubic perovskite structure)", "family": "metal films on oxides and halides", "design": {"metal": "Pt(111)", "substrate": "KMgF3(001):K"}, "interface": "Pt(111) on K-ended KMgF₃(001) (cubic perovskite structure)", "metal_structure": "fcc", "model": "A clean film on a clean face, at 0 K. It is strained to a common cell with at least six of its atoms to a layer, and never to a smaller one or a multiple of that, even where the two lattices match, so it usually meets the face at many different sites. The work of adhesion is the work to part them, or twice the metal's surface energy if that is less. The contact angle follows from it by the Young–Dupré equation.", "method": "r²SCAN+rVV10 with PAW, in the DFT code. The learned potential PET-MAD searched for the face's reconstruction and the film's placing, and DFT relaxed the lowest that it found, with the ceramic's lower half held and the film's outer layers rigid. There is no dipole correction. Each material's crystal, the ceramic's surface energy and the metal's were calculated once beforehand, and aren't among this design's timed runs. The crystals are from the DFT code, and a surface energy whose method isn't given above is from the DFT code.", "check_against_measurements": {"summary": "The work of adhesion was compared with published wetting, mostly read at second hand (Harding 1970, Ogino 1973, Li 1992, Gladkikh 2015, and others). Nearly all is of liquid drops, whose works were divided by 0.78, the median ratio of the liquids' measured tensions to the calculated surface energies. On 46 pairs, changes were 0.73 J/m² off, against 0.84 for predicting none, but changes of substrate alone were no better than predicting none, and Fe, Co and Ni on silica came out about 1 J/m² too low. So the least change is supported only for a change of metal. A single contact angle, fitted to all pairs, does better, at 0.60. Pairs that reacted in the laboratory were left out, though some are allowed here, such as Ti on MgO. The angle was not scored, and the height and the barrier are unchecked. Three pairs that were found later, on Y₂O₃ and BaTiO₃, were missed by 0.4 to 0.6 J/m², and leave those figures nearly as they are. Only 16 of the listed crystals were compared, so the rest are unchecked, as are films of Sb, Bi and compounds.", "properties": {"work of adhesion": {"bar": "missed, with an error in a change of 0.73 J/m² where at most 0.45 was allowed, and 73% of signs right where 80% were needed", "least_change_taken_as_resolved": "0.8 J/m²"}}, "failed": {"a work of adhesion's change between two substrates": "an error in a change of 0.68 J/m², against a bar of 0.45 and 0.60 for predicting no change"}}, "warnings": ["This face's ending names its highest atoms, or an ionic crystal's highest cation, which needn't make up its whole outer plane."], "work_of_adhesion_J_per_m2": 0.41, "work_to_part_J_per_m2": 0.41, "work_to_part_before_sides_relax_J_per_m2": 0.42, "work_to_part_by_PET_MAD_J_per_m2": 0.17, "given_back_as_sides_relax_J_per_m2": {"film": 0.01, "ceramic": 0.0}, "contact_angle_degrees": 144, "metal_surface_energy_J_per_m2": 2.1, "ceramic_surface_energy_mean_of_both_faces_J_per_m2": 0.71, "first_layer_above_highest_ceramic_atom_angstrom": 2.98, "first_layer_to_nearest_ceramic_atom": {"Pt–K": {"least_angstrom": 3.19, "mean_angstrom": 3.51, "film_atoms": 12, "film_atoms_near_the_least": 8, "near_means_within_angstrom": 0.35}, "Pt–F": {"least_angstrom": 2.94, "mean_angstrom": 3.4, "film_atoms": 12, "film_atoms_near_the_least": 3, "near_means_within_angstrom": 0.35}, "Pt–Mg": {"least_angstrom": 4.93, "mean_angstrom": 5.23, "film_atoms": 12, "film_atoms_near_the_least": 8, "near_means_within_angstrom": 0.35}}, "in_the_top_angstrom_of_a_cell_of_the_bare_face": "1 F and 1 K", "area_angstrom2": 78.5, "film_principal_strains": [0.0093, -0.0288], "angle_as_laid_between_film_shortest_in_plane_bond_and_face_shortest_repeat_degrees": 14.0, "k_mesh": [5, 2, 1], "electron_barrier_with_HSE06_edges_eV": 6.26, "ceramic_HSE06_gap_on_its_mesh_eV": 9.71, "barrier_range_over_the_middle_atoms_eV": 0.1, "barrier_definition": "The bulk's HSE06 conduction edge, lined up on the electrostatic potential at the slab's middle atoms, less the slab's r²SCAN+rVV10 Fermi level. The range is the span of those atoms' line-ups. That span is between single sites of a thin, relaxed slab, and isn't the mean's error. In 173 test designs the innermost atoms alone moved the mean by at most about 0.25 eV.", "crystals": ["KMgF₃ is indexed in Pm-3m, with a = 3.962 Å, as DFT relaxed it. It started from the Crystallography Open Database's entry 9006966, which PET-MAD relaxed first."], "structure_relaxed_by_PET_MAD": {"cell_angstrom": [[3.962, 3.962, 0.0], [-11.886, 7.924, 0.0], [0.0, 0.0, 31.084]], "elements": ["K", "K", "K", "K", "K", "F", "F", "F", "F", "F", "Mg", "Mg", "Mg", "Mg", "Mg", "F", "F", "F", "F", "F", "F", "F", "F", "F", "F", "K", "K", "K", "K", "K", "F", "F", "F", "F", "F", "Mg", "Mg", "Mg", "Mg", "Mg", "F", "F", "F", "F", "F", "F", "F", "F", "F", "F", "K", "K", "K", "K", "K", "F", "F", "F", "F", "F", "Mg", "Mg", "Mg", "Mg", "Mg", "F", "F", "F", "F", "F", "F", "F", "F", "F", "F", "Pt", "Pt", "Pt", "Pt", "Pt", "Pt", "Pt", "Pt", "Pt", "Pt", "Pt", "Pt", "Pt", "Pt", "Pt", "Pt", "Pt", "Pt", "Pt", "Pt", "Pt", "Pt", "Pt", "Pt", "Pt", "Pt", "Pt", "Pt", "Pt", "Pt", "Pt", "Pt", "Pt", "Pt", "Pt", "Pt", "Pt", "Pt", "Pt", "Pt", "Pt", "Pt", "Pt", "Pt", "Pt", "Pt", "Pt", "Pt"], "positions_angstrom": [[-7.918, 7.918, 15.469], [-3.956, 3.954, 15.469], [-3.951, 7.91, 15.475], [-11.88, 7.915, 15.464], [0.012, 3.947, 15.464], [-5.931, 5.934, 15.509], [-1.956, 1.961, 15.521], [-1.984, 5.95, 15.504], [-5.954, 9.922, 15.531], [1.989, 1.976, 15.499], [-5.939, 5.94, 13.538], [-1.974, 1.975, 13.541], [-1.976, 5.939, 13.536], [-5.94, 9.904, 13.545], [1.987, 1.976, 13.532], [-7.922, 5.94, 13.503], [0.007, 5.938, 13.501], [-3.958, 5.939, 13.483], [-7.918, 9.9, 13.486], [0.005, 1.976, 13.484], [-5.939, 7.923, 13.505], [-1.976, 3.955, 13.502], [-1.977, 7.921, 13.485], [-9.9, 7.919, 13.488], [1.985, 3.958, 13.486], [-7.921, 7.92, 11.552], [-3.957, 3.957, 11.553], [-3.961, 7.923, 11.554], [0.004, -0.004, 11.55], [0.003, 3.958, 11.551], [-5.947, 5.947, 11.514], [-1.982, 1.982, 11.513], [-1.974, 5.936, 11.513], [-5.938, 9.9, 11.514], [1.984, 1.978, 11.511], [-5.943, 5.943, 9.528], [-1.981, 1.981, 9.528], [-1.981, 5.943, 9.528], [-5.943, 9.905, 9.528], [1.981, 1.981, 9.528], [-7.924, 5.943, 9.528], [0.0, 5.943, 9.528], [-3.962, 5.943, 9.528], [-7.924, 9.905, 9.528], [0.0, 1.981, 9.528], [-5.943, 7.924, 9.528], [-1.981, 3.962, 9.528], [-5.943, 3.962, 9.528], [-9.905, 7.924, 9.528], [1.981, 3.962, 9.528], [-7.924, 7.924, 7.5], [-3.962, 3.962, 7.5], [-3.962, 7.924, 7.5], [0.0, 0.0, 7.5], [0.0, 3.962, 7.5], [-5.943, 5.943, 7.549], [-1.981, 1.981, 7.549], [-1.981, 5.943, 7.549], [-5.943, 9.905, 7.549], [-9.905, 9.905, 7.549], [-5.943, 5.943, 5.614], [-1.981, 1.981, 5.614], [-1.981, 5.943, 5.614], [-5.943, 9.905, 5.614], [-9.905, 9.905, 5.614], [-7.924, 5.943, 5.5], [0.0, 5.943, 5.5], [-3.962, 5.943, 5.5], [-7.924, 9.905, 5.5], [0.0, 1.981, 5.5], [-5.943, 7.924, 5.5], [-1.981, 3.962, 5.5], [-5.943, 3.962, 5.5], [-9.905, 7.924, 5.5], [1.981, 3.962, 5.5], [-0.242, 6.181, 18.693], [-7.503, 15.426, 18.725], [-2.88, 6.841, 18.691], [1.743, 8.166, 18.692], [-9.487, 13.449, 18.662], [-6.182, 10.142, 18.641], [-1.565, 11.463, 18.687], [-0.903, 8.827, 18.692], [-8.828, 10.801, 18.686], [-4.203, 12.126, 18.722], [-3.54, 9.488, 18.686], [-6.839, 12.791, 18.685], [0.195, 7.752, 21.021], [-11.027, 13.036, 21.027], [-2.448, 8.41, 21.027], [-1.782, 5.767, 21.031], [-9.051, 15.012, 21.028], [-5.752, 11.708, 21.022], [-5.087, 9.072, 21.006], [-0.462, 10.394, 21.027], [-8.39, 12.375, 21.005], [-7.722, 9.736, 21.021], [-3.104, 11.05, 21.036], [-6.403, 14.35, 21.038], [0.638, 9.312, 23.318], [1.299, 6.67, 23.318], [-2.003, 9.972, 23.318], [-1.343, 7.331, 23.318], [-0.682, 4.689, 23.318], [-5.305, 13.274, 23.318], [-4.644, 10.633, 23.318], [-3.984, 7.991, 23.318], [-7.946, 13.934, 23.318], [-7.286, 11.293, 23.318], [-6.626, 8.652, 23.318], [-9.927, 11.953, 23.318], [-0.242, 6.23, 25.584], [-7.506, 15.475, 25.584], [-2.884, 6.89, 25.584], [1.739, 8.211, 25.584], [-9.487, 13.494, 25.584], [-6.185, 10.192, 25.584], [-1.563, 11.513, 25.584], [-0.902, 8.872, 25.584], [-8.827, 10.853, 25.584], [-4.204, 12.173, 25.584], [-3.544, 9.532, 25.584], [-6.846, 12.834, 25.584]]}, "structure_relaxed_by_DFT": {"cell_angstrom": [[3.962, 3.962, 0.0], [-11.886, 7.924, 0.0], [0.0, 0.0, 31.084]], "elements": ["K", "K", "K", "K", "K", "F", "F", "F", "F", "F", "Mg", "Mg", "Mg", "Mg", "Mg", "F", "F", "F", "F", "F", "F", "F", "F", "F", "F", "K", "K", "K", "K", "K", "F", "F", "F", "F", "F", "Mg", "Mg", "Mg", "Mg", "Mg", "F", "F", "F", "F", "F", "F", "F", "F", "F", "F", "K", "K", "K", "K", "K", "F", "F", "F", "F", "F", "Mg", "Mg", "Mg", "Mg", "Mg", "F", "F", "F", "F", "F", "F", "F", "F", "F", "F", "Pt", "Pt", "Pt", "Pt", "Pt", "Pt", "Pt", "Pt", "Pt", "Pt", "Pt", "Pt", "Pt", "Pt", "Pt", "Pt", "Pt", "Pt", "Pt", "Pt", "Pt", "Pt", "Pt", "Pt", "Pt", "Pt", "Pt", "Pt", "Pt", "Pt", "Pt", "Pt", "Pt", "Pt", "Pt", "Pt", "Pt", "Pt", "Pt", "Pt", "Pt", "Pt", "Pt", "Pt", "Pt", "Pt", "Pt", "Pt"], "positions_angstrom": [[-7.921, 7.921, 15.358], [-3.964, 3.964, 15.365], [-3.958, 7.92, 15.364], [-11.888, 7.925, 15.36], [-0.004, 3.966, 15.361], [-5.939, 5.938, 15.468], [-1.962, 1.963, 15.499], [-1.989, 5.951, 15.47], [-5.958, 9.921, 15.505], [1.98, 1.98, 15.471], [-5.943, 5.943, 13.5], [-1.978, 1.978, 13.506], [-1.981, 5.944, 13.5], [-5.945, 9.908, 13.508], [1.981, 1.981, 13.502], [-7.928, 5.944, 13.482], [0.004, 5.942, 13.483], [-3.962, 5.943, 13.463], [-7.923, 9.905, 13.474], [-0.0, 1.981, 13.471], [-5.944, 7.928, 13.482], [-1.98, 3.958, 13.482], [-1.981, 7.924, 13.463], [-9.905, 7.923, 13.474], [1.981, 3.963, 13.472], [-7.925, 7.925, 11.496], [-3.961, 3.961, 11.496], [-3.963, 7.925, 11.496], [0.0, -0.0, 11.495], [0.001, 3.962, 11.496], [-5.948, 5.948, 11.508], [-1.982, 1.982, 11.511], [-1.976, 5.938, 11.508], [-5.942, 9.904, 11.511], [1.982, 1.98, 11.509], [-5.943, 5.943, 9.528], [-1.981, 1.981, 9.528], [-1.981, 5.943, 9.528], [-5.943, 9.905, 9.528], [1.981, 1.981, 9.528], [-7.924, 5.943, 9.528], [0.0, 5.943, 9.528], [-3.962, 5.943, 9.528], [-7.924, 9.905, 9.528], [0.0, 1.981, 9.528], [-5.943, 7.924, 9.528], [-1.981, 3.962, 9.528], [-5.943, 3.962, 9.528], [-9.905, 7.924, 9.528], [1.981, 3.962, 9.528], [-7.924, 7.924, 7.5], [-3.962, 3.962, 7.5], [-3.962, 7.924, 7.5], [0.0, 0.0, 7.5], [0.0, 3.962, 7.5], [-5.943, 5.943, 7.549], [-1.981, 1.981, 7.549], [-1.981, 5.943, 7.549], [-5.943, 9.905, 7.549], [-9.905, 9.905, 7.549], [-5.943, 5.943, 5.614], [-1.981, 1.981, 5.614], [-1.981, 5.943, 5.614], [-5.943, 9.905, 5.614], [-9.905, 9.905, 5.614], [-7.924, 5.943, 5.5], [0.0, 5.943, 5.5], [-3.962, 5.943, 5.5], [-7.924, 9.905, 5.5], [0.0, 1.981, 5.5], [-5.943, 7.924, 5.5], [-1.981, 3.962, 5.5], [-5.943, 3.962, 5.5], [-9.905, 7.924, 5.5], [1.981, 3.962, 5.5], [-0.258, 6.208, 18.494], [-7.515, 15.452, 18.53], [-2.892, 6.867, 18.494], [1.729, 8.195, 18.495], [-9.504, 13.478, 18.431], [-6.195, 10.168, 18.426], [-1.579, 11.488, 18.494], [-0.919, 8.856, 18.497], [-8.846, 10.825, 18.486], [-4.216, 12.153, 18.53], [-3.55, 9.515, 18.492], [-6.85, 12.82, 18.484], [0.197, 7.753, 20.799], [-11.021, 13.038, 20.799], [-2.446, 8.411, 20.804], [-1.78, 5.769, 20.81], [-9.05, 15.01, 20.8], [-5.753, 11.707, 20.796], [-5.089, 9.078, 20.786], [-0.46, 10.397, 20.804], [-8.392, 12.38, 20.775], [-7.718, 9.741, 20.795], [-3.102, 11.052, 20.814], [-6.4, 14.35, 20.817], [0.642, 9.297, 23.078], [1.303, 6.656, 23.078], [-1.999, 9.957, 23.078], [-1.339, 7.316, 23.078], [-0.678, 4.674, 23.078], [-5.301, 13.259, 23.078], [-4.64, 10.618, 23.078], [-3.98, 7.976, 23.078], [-7.942, 13.919, 23.078], [-7.282, 11.278, 23.078], [-6.621, 8.637, 23.078], [-9.923, 11.938, 23.078], [-0.238, 6.215, 25.344], [-7.502, 15.46, 25.344], [-2.879, 6.876, 25.344], [1.743, 8.196, 25.344], [-9.483, 13.479, 25.344], [-6.181, 10.177, 25.344], [-1.559, 11.498, 25.344], [-0.898, 8.857, 25.344], [-8.823, 10.838, 25.344], [-4.2, 12.158, 25.344], [-3.54, 9.517, 25.344], [-6.842, 12.819, 25.344]]}, "run_times": ["search of a film's placings with PET-MAD (123 atoms): 91 s on 16 vCPUs (AMD EPYC).", "r²SCAN+rVV10 relaxation of a slab, 5 runs (48 to 123 atoms): 47 to 388 s each on 16 vCPUs (AMD EPYC, Intel Xeon).", "r²SCAN+rVV10 relaxation of a joined cell (123 atoms): 501 s on 16 vCPUs (AMD EPYC).", "r²SCAN+rVV10 relaxation of a bare slab, 2 runs (75 atoms): 96 to 156 s each on 16 vCPUs (AMD EPYC, Intel Xeon).", "r²SCAN+rVV10 relaxation of a bare film in the DFT code, 2 runs (48 atoms): 188 to 304 s each on 16 vCPUs (AMD EPYC, Intel Xeon).", "r²SCAN+rVV10 single point of a crystal (5 atoms): 4 s on 16 vCPUs (AMD EPYC).", "HSE06 single point of a crystal (5 atoms): 10 s on 16 vCPUs (AMD EPYC).", "r²SCAN+rVV10 single point of a joined cell (123 atoms): 82 s on 16 vCPUs (AMD EPYC)."]}